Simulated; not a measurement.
{"formula": "Y2Rh5AlB2", "space_group": "P4/mbm", "property": "plasma frequency and Fermi velocity", "method": {"name": "r²SCAN", "program": "The DFT code and BoltzTraP2 26.3.1", "known_error": "In our tests on 28 metals, its plasma frequencies missed the measured ones by 13% in the median and were mostly too high, most of all in the magnets Fe and FeSn, at 1.7 and 2.6 times the measured."}, "notes": ["BoltzTraP2 interpolated the bands from 524 irreducible k-points. The sums over the Fermi surface are at 300 K, without spin–orbit coupling. The plasma frequency is Drude's, unscreened. All electrons are taken to have one mean free path λ, which isn't calculated. Correlations that make electrons heavier are left out."], "values": {"plasma_frequency_eV": 3.02, "rms_fermi_velocity_1e5_m_per_s": 4.3, "resistivity_times_mean_free_path_1e-16_ohm_m2": 24.7, "lowest_plasma_frequency_eV": 2.49, "highest_plasma_frequency_eV": 3.87, "resistivity_times_mean_free_path_along_best_axis_1e-16_ohm_m2": 14.8, "resistivity_times_mean_free_path_along_worst_axis_1e-16_ohm_m2": 37.1}, "structure": {"cell": {"a": 9.491, "c": 3.135}, "sites": [["Y", "4g", 0.1761, 0.6761, 0], ["Rh", "2c", 0, 0.5, 0.5], ["Rh", "8j", 0.0693, 0.2195, 0.5], ["Al", "2a", 0, 0, 0], ["B", "4g", 0.3782, 0.8782, 0]], "relaxed_in": "r²SCAN", "starting_structure": "a calculated one from the Alexandria database"}, "ground_state": {"method": "r²SCAN", "program": "dft", "energy_above_hull_meV_per_atom": 0, "magnetic_order": "none"}, "notes_on_the_results": {"notes": ["The plasma frequency is 2.49 eV in the ab plane and 3.87 along c, with a root mean square of 3.02. On their own k-mesh, these sums have 0.27 states per eV and atom at the Fermi level.", "The resistivity times λ is 37.1 × 10⁻¹⁶ Ω m² in the ab plane and 14.8 along c, with a harmonic mean of 24.7."]}, "run_times": {"this_property": ["r²SCAN single point with band energies, 7 runs (20 atoms, 162 k-points): from 11 s (bands at 42 k-points) to 52 s (bands at 320 k-points) on 16 vCPUs (AMD EPYC), summing to 3.8 min.", "BoltzTraP2, band interpolation and Boltzmann transport, 4 runs (20 atoms, 12 bands): from 4 s (42 irreducible k-points) to 5 s (524 irreducible k-points) on 4 vCPUs (AMD EPYC), summing to 19 s.", "Together these used 62 vCPU-minutes."]}}